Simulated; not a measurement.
{"formula": "Ce2UN4", "space_group": "Pbam", "property": "Bader charges", "method": {"name": "r²SCAN, with Bader's analysis of the density", "program": "our DFT code", "known_error": "In our tests on over 100 crystals, our DFT code's and VASP's mean charges of an element differed by 0.01 e in the median, and by about 0.3 e at most, in perchlorates, where our DFT code's match a calculation with all the electrons."}, "notes": ["A Bader charge is not an oxidation state: in a salt it's usually smaller, and in an alloy it also counts how the atoms share the space.", "Our own script averages the atoms' charges, and gives any maximum of the density on a bond between two like atoms of a non-metal or metalloid to those atoms.", "Electrons between the atoms, as in an electride, count as an atom's unless the density has a maximum there.", "The values leave out spin–orbit coupling.", "The remaining notes are on the crystal's structure and ground state.", "r²SCAN leaves the 4f electron of trivalent Ce at the Fermi level, which can make an insulator a metal. A partly filled 4f shell has several states in r²SCAN, and a calculation can end in one that is up to 0.1 eV per atom above the lowest.", "A partly filled 5f shell has several states in r²SCAN, and a calculation can end in one that is up to 0.1 eV per atom above the lowest, with another gap and another ranking of the magnetic orders. In our tests, r²SCAN's volumes for metals with moments on uranium ran from 4% too small to 7% too large. In our tests against measurement, r²SCAN bound U₂N₃ too strongly, by 0.12 to 0.15 eV per atom, though it had UN's formation energy right.", "DFT can miss strong correlation in the 5f bands of uranium, so the real states at the Fermi level may be quite different.", "r²SCAN can give a metal moments that are too large, or that the real one lacks, and can choose the wrong order."], "caution": "The crystal's structure or ground state is in some doubt; see the notes after the results.", "values": {"mean_charges_e": {"Ce": 1.9, "U": 2.46, "N": -1.57}, "mean_basin_volumes_Å3": {"Ce": 17.9, "U": 15.6, "N": 14.1}}, "structure": {"cell": {"a": 5.94, "b": 10.166, "c": 3.576}, "sites": [["Ce", "4g", 0.0594, 0.3243, 0], ["U", "2b", 0, 0, 0.5], ["N", "4g", 0.2313, 0.042, 0], ["N", "4h", 0.1485, 0.8123, 0.5]], "relaxed_in": "r²SCAN", "starting_structure": "a calculated one from the Alexandria database"}, "ground_state": {"method": "r²SCAN", "program": "our DFT code", "energy_above_hull_meV_per_atom": 0, "magnetic_order": "ferromagnetic"}, "notes_on_the_results": {"notes": ["The remaining notes are on the crystal's structure and ground state.", "The ground state's moments on uranium are the spins alone, without the orbital moments that spin–orbit coupling brings. The real moments on uranium, and their order, may be quite different, and in many such metals they vanish."]}, "run_times": {"this_property": ["Our DFT code, r²SCAN single point with Bader charges (14 atoms, 480 k-points, spin-polarised): 1.9 min on 16 vCPUs (Intel Xeon)."]}}